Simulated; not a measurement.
{"formula": "CsNaWS4", "space_group": "P2_1/m", "property": "band gap", "method": {"name": "HSE06, without phonons or spin–orbit coupling, but for the values that name the coupling", "program": "dft", "known_error": "In our tests on 150 semiconductors to which it gave 1 to 4 eV, HSE06 missed the measured gap by 0.3 eV on average, and was up to about 1 eV too narrow in ionic ones."}, "notes": ["HSE06's band edges were sought on its k-mesh, at points where the ground state's bands lie at or near their edges, and where its own levels pointed to a narrower gap. So a place that symmetry doesn't fix is usually taken from those bands, and is only rough.", "The change that spin–orbit coupling makes to the gap is from HSE06 made self-consistent with it.", "Coordinates of k are in the reciprocal axes of the conventional cell."], "values": {"band_gap_eV": 2.65, "gap_type": "indirect", "valence_top_at": "near k = (0.43, 0, −0.43)", "conduction_bottom_at": "Γ", "least_direct_gap_eV": 2.82, "least_direct_gap_at": "near k = (0.16, 0, −0.11)", "band_gap_with_spin_orbit_eV": 2.65, "least_direct_gap_with_spin_orbit_eV": 2.82}, "structure": {"cell": {"a": 6.347, "b": 6.993, "c": 9.66, "beta": 110.32}, "sites": [["Cs", "2e", 0.1983, 0.25, 0.4181], ["Na", "2e", 0.2833, 0.25, 0.966], ["W", "2e", 0.6895, 0.25, 0.817], ["S", "2e", 0.8936, 0.25, 0.6736], ["S", "2e", 0.8978, 0.25, 0.05], ["S", "4f", 0.5304, 0.4981, 0.2283]], "relaxed_in": "r²SCAN+rVV10", "starting_structure": "a calculated one from the Alexandria database"}, "ground_state": {"method": "r²SCAN+rVV10", "program": "dft", "energy_above_hull_meV_per_atom": 4, "band_gap_eV": 2.07, "band_gap_with_spin_orbit_eV": 2.07, "magnetic_order": "none"}, "run_times": {"this_property": ["HSE06 single point with band energies, 2 runs (14 atoms): 8 s (12 k-points, bands at 2 k-points) and 18 s (24 k-points, bands at 6 k-points) on 16 vCPUs.", "HSE06+SOC single point with band energies (14 atoms, 12 k-points, bands at 2 k-points): 2.6 min on 16 vCPUs (Intel Xeon).", "Together these used 48 vCPU-minutes."]}}